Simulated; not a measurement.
{"formula": "C9H11Cd2NO13", "space_group": "P-1", "property": "effective masses", "method": {"name": "r²SCAN+rVV10 without spin–orbit coupling or phonons, as the bare bands' conductivity masses, averaged over each edge's carriers at 300 K", "program": "The DFT code and BoltzTraP2 26.3.1"}, "notes": ["A carrier's mass is the harmonic mean over directions.", "The distance to the next band is the least at one k-point, among the states within 0.1 eV of the edge.", "Values are capped at 50 mₑ. A heavier mass is only rough, and the interpolation's noise can make it far too light.", "Coordinates of k are in the reciprocal axes of the conventional cell.", "The remaining notes are on the crystal's structure and ground state.", "The gap in r²SCAN+rVV10 is typically 20 to 30% too narrow, by our tests."], "caution": "Some of these results are doubtful; see the notes after them.", "values": {"electron_mass_mₑ": 7.4, "electron_masses_by_direction_mₑ": {"along a": 2.5, "at 17° from the normal to the ac plane": "over 50", "at 8° from the normal to the ab plane": "over 50"}, "electron_density_of_states_mass_mₑ": 9.8, "effective_density_of_conduction_states_at_300_K_per_cm3": 7.7e+20, "conduction_bottom_at": "zone-boundary point k = (0.5, 0, 0.5)", "distance_to_the_next_conduction_band_eV": 0.24, "hole_mass_mₑ": 5.5, "hole_masses_by_direction_mₑ": {"at 11° from [110]": 2.7, "at 9° from [1−10]": 5.8, "normal to the ab plane": "over 50"}, "hole_density_of_states_mass_mₑ": 5.4, "effective_density_of_valence_states_at_300_K_per_cm3": 3.2e+20, "valence_top_at": "zone-boundary point k = (0, 0.5, −0.5)", "distance_to_the_next_valence_band_eV": 0.01}, "structure": {"cell": {"a": 8.226, "b": 8.444, "c": 11.397, "alpha": 89.91, "beta": 69.97, "gamma": 67.08}, "sites": [["N", "2i", 0.238, 0.4476, 0.0107], ["H", "2i", 0.0182, 0.2031, 0.5582], ["H", "2i", 0.0043, 0.2875, 0.4311], ["H", "2i", 0.0321, 0.0349, 0.7181], ["H", "2i", 0.1643, 0.1334, 0.682], ["H", "2i", 0.2143, 0.8496, 0.8477], ["H", "2i", 0.2107, 0.3183, 0.5037], ["H", "2i", 0.2838, 0.9035, 0.5177], ["H", "2i", 0.3846, 0.8926, 0.3705], ["H", "2i", 0.4109, 0.2546, 0.5181], ["H", "2i", 0.4097, 0.1403, 0.3154], ["H", "2i", 0.4575, 0.0095, 0.8007], ["Cd", "2i", 0.2666, 0.1987, 0.1115], ["Cd", "2i", 0.353, 0.5576, 0.4034], ["C", "2i", 0.1838, 0.6125, 0.7129], ["C", "2i", 0.2075, 0.5976, 0.8376], ["C", "2i", 0.2124, 0.2937, 0.8444], ["C", "2i", 0.2156, 0.4539, 0.9005], ["C", "2i", 0.2221, 0.7353, 0.8931], ["C", "2i", 0.2455, 0.7268, 0.0083], ["C", "2i", 0.2565, 0.5773, 0.063], ["C", "2i", 0.2599, 0.8784, 0.0643], ["C", "2i", 0.3019, 0.5493, 0.1795], ["O", "2i", 0.0219, 0.6882, 0.4781], ["O", "2i", 0.0199, 0.6735, 0.7115], ["O", "2i", 0.113, 0.9961, 0.1429], ["O", "2i", 0.1239, 0.0556, 0.6446], ["O", "2i", 0.2023, 0.2952, 0.7372], ["O", "2i", 0.2268, 0.1694, 0.9075], ["O", "2i", 0.312, 0.4119, 0.225], ["O", "2i", 0.345, 0.2932, 0.4589], ["O", "2i", 0.333, 0.6661, 0.2249], ["O", "2i", 0.3338, 0.5765, 0.6156], ["O", "2i", 0.3792, 0.8229, 0.4395], ["O", "2i", 0.4107, 0.0524, 0.2588], ["O", "2i", 0.4148, 0.8925, 0.0201]], "relaxed_in": "r²SCAN+rVV10", "starting_structure": "a measured one from the Crystallography Open Database"}, "ground_state": {"method": "r²SCAN+rVV10", "program": "dft", "energy_above_hull_meV_per_atom": 102, "magnetic_order": "none"}, "notes_on_the_results": {"notes": ["Electrons, whose edge lies at the zone-boundary point k = (0.5, 0, 0.5): 2.50 mₑ along a, 360 at 17° from the normal to the ac plane and 970 at 8° from the normal to the ab plane, with a harmonic mean of 7.42. Their density-of-states mass, with all bands and valleys, is 9.80 mₑ. At the edge's own wavevector, the next band lies 0.39 eV higher. Among the states within 0.1 eV of the edge, that vertical distance falls to about 0.24 eV.", "Holes, whose edge lies at the zone-boundary point k = (0, 0.5, −0.5): 2.73 mₑ at 11° from [110], 5.78 at 9° from [1−10] and 230 normal to the ab plane, with a harmonic mean of 5.52. Their density-of-states mass, with all bands and valleys, is 5.44 mₑ. At the edge's own wavevector, the next band lies 0.14 eV lower. Among the states within 0.1 eV of the edge, that vertical distance falls to about 0.01 eV."], "on_the_method": {"known_error": "We have no test on bands as narrow as its electrons' and holes', whose masses depend strongly on the functional, and whose real carriers often hop as small polarons."}}, "run_times": {"this_property": ["r²SCAN+rVV10 single point with band energies, 5 runs (72 atoms, 18 k-points): from 11 s (bands at 1 k-point) to 2.5 min (bands at 320 k-points) on 16 vCPUs (AMD EPYC), summing to 6.2 min.", "BoltzTraP2, band interpolation and Boltzmann transport (72 atoms, 11 bands, 294 irreducible k-points): 4 s on 4 vCPUs (AMD EPYC).", "Together these used 1.7 vCPU-hours."]}}